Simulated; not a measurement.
{"formula": "BaCl2", "space_group": "Fm-3m", "property": "refractive index and optical absorption", "method": {"name": "r²SCAN+rVV10 by independent particles, moved to HSE06's gap, without excitons, local fields, phonons or spin–orbit coupling", "program": "dft", "known_error": "In our tests on 54 crystals with direct gaps over 1.2 eV, it missed the refractive index measured below the gap by 3% on average, while Abbe numbers were about a quarter too high, and absorption near the edge was often only half the measured."}, "notes": ["The onsets rest on HSE06's gap, which is too narrow in such halides, and leave out excitons, which lower a real edge and so take back part of that error. In our tests on five, that gap lay from 1.5 eV under the measured edge of absorption to 0.3 above it.", "The remaining notes are on the crystal's structure and ground state.", "A real form can lie above another if it is made at high pressure or temperature. DFT can also misrank two forms, as r²SCAN puts rutile above anatase, and hcp Co above bcc.", "The gap of a halide in r²SCAN+rVV10 is typically 25 to 35% too narrow, by our tests."], "values": {"refractive_index_at_long_wavelengths": 1.7, "electronic_permittivity": 2.88, "refractive_index_at_589_nm": 1.72, "abbe_number": 48, "onset_of_direct_absorption_at_1_per_μm_eV": 7.17, "onset_above_band_gap_eV": 0.26, "onset_of_direct_absorption_at_10_per_μm_eV": 7.52, "direct_absorption_at_589_nm_per_μm": 0, "efficiency_of_an_ideal_solar_cell_0.5_μm_thick_by_direct_absorption_percent": 0.0}, "measured": ["Measured on BaCl2 (monoclinic): refractive index 1.7361 (single value).", "Measured on BaCl2 (monoclinic): refractive index 1.736 (at 589 nm).", "Measured on BaCl2 (α, Pnma): refractive index 1.736."], "structure": {"cell": {"a": 7.291}, "sites": [["Ba", "4a", 0, 0, 0], ["Cl", "8c", 0.25, 0.25, 0.25]], "relaxed_in": "r²SCAN+rVV10", "starting_structure": "a measured one from the Crystallography Open Database"}, "ground_state": {"method": "r²SCAN+rVV10", "program": "dft", "energy_above_hull_meV_per_atom": 15, "magnetic_order": "none"}, "notes_on_the_results": {"notes": ["Every transition is moved up by 0.95 eV, which makes the least direct gap 6.94 eV, as in HSE06. The band gap in HSE06 is 6.91 eV, and without phonons nothing is absorbed between the two.", "The transition across r²SCAN+rVV10's least direct gap, at X, is forbidden or nearly so: its Kane energy 2|p|²/m is under 0.01 eV. The first transition at that point whose mean Kane energy is 1 eV or more lies 1.17 eV higher.", "Up to 14 eV, the mean ε₂, smoothed, has peaks of 7.1 at 9.0 eV, 4.3 at 10.7 eV and 2.2 at 12.7 eV.", "The remaining notes are on the crystal's structure and ground state.", "The crystal lies 15 meV per atom above another structure of this formula, a measured one (COD 1528836) in space group Pnma."]}, "run_times": {"this_property": ["HSE06 single point with band energies (3 atoms, 4×4×4 k-mesh, bands at 2 k-points): 6 s on 16 vCPUs (AMD EPYC).", "r²SCAN+rVV10 single point with independent-particle optics, 2 runs (3 atoms, 6×6×6 k-mesh): 4 s (1 k-point for the optics, 17 empty bands) and 17 s (24 empty bands) on 4 vCPUs (AMD EPYC).", "Together these used 3.0 vCPU-minutes."]}}